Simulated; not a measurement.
{"formula": "PbAc2Br2", "space_group": "R-3m", "property": "electric field gradients and quadrupole couplings", "method": {"name": "r²SCAN+rVV10", "program": "dft", "known_error": "In our tests on 74 crystals, 83 quadrupole couplings of various elements lay typically 10% from the measured ones, and within 25% four times in five, though small ones can be far off."}, "notes": ["The gradients are for atoms at rest. Vzz is the tensor's principal value of largest size. A coupling is the size of eQVzz/h, for the isotope's tabulated quadrupole moment Q (Stone, IAEA, INDC(NDS)-0833, 2021).", "Spin–orbit coupling is left out, which can move the gradients at and beside Pb. In our tests it moved some heavy elements' by next to nothing, and Bi's in Bi₂Se₃ by over half.", "We haven't compared a gradient at Pb and Ac with measurement, so the known error doesn't cover it.", "The remaining notes are on the crystal's structure and ground state.", "The ground state's two gaps alone don't show whether spin–orbit coupling has inverted the bands.", "Without spin–orbit coupling, the gap in r²SCAN+rVV10 of a compound of Pb, Bi or Po can be far wider than the real one, as it is in PbTe and Bi₂Te₃.", "With spin–orbit coupling a gap in r²SCAN+rVV10 is usually too narrow, unless the bands are inverted, so it needn't be nearer the real one than the gap without."], "values": {"sites": {"Pb": {"Vzz_1e21_V_per_m2": -0.103, "asymmetry": 0.0}, "Ac": {"Vzz_1e21_V_per_m2": 11.5, "asymmetry": 0.0}, "Br": {"Vzz_1e21_V_per_m2": -4.3, "asymmetry": 0.0, "Vzz_axis": "along c", "isotope": "79Br", "quadrupole_coupling_size_MHz": 32.1, "highest_NQR_line_MHz": 16.0}}}, "structure": {"cell": {"a": 4.778, "c": 29.721}, "sites": [["Pb", "3a", 0, 0, 0], ["Ac", "6c", 0, 0, 0.3962], ["Br", "6c", 0, 0, 0.2139]], "relaxed_in": "r²SCAN+rVV10", "starting_structure": "a calculated one from the Alexandria database"}, "ground_state": {"method": "r²SCAN+rVV10", "program": "dft", "energy_above_hull_meV_per_atom": 50, "magnetic_order": "none"}, "notes_on_the_results": {"notes": ["By Löwdin's projections, Br's p orbital along the axis of Vzz holds 1.80 electrons, and the two across it 1.77 each on average. These counts move charge from anions to cations, so they compare only between sites with like neighbours, and to about 0.03 electron. In our tests an imbalance of under 0.2 electron followed the gradient poorly."]}, "run_times": {"this_property": ["r²SCAN+rVV10 single point with electric field gradients (5 atoms, 242 k-points): 14 s on 4 vCPUs (AMD EPYC).", "r²SCAN+rVV10 single point (5 atoms, 242 k-points): 34 s on 4 vCPUs (Intel Xeon).", "Together these used 3.2 vCPU-minutes."]}}